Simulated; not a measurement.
{"formula": "La2AuSb", "space_group": "Cmcm", "property": "Bader charges", "method": {"name": "r²SCAN+rVV10, with Bader's analysis of the density", "program": "our DFT code", "known_error": "In our tests on over 100 crystals, our DFT code's and VASP's mean charges of an element differed by 0.01 e in the median, and by about 0.3 e at most, in perchlorates, where our DFT code's match a calculation with all the electrons."}, "notes": ["A Bader charge is not an oxidation state: in a salt it's usually smaller, and in an alloy it also counts how the atoms share the space.", "Our own script averages the atoms' charges, and gives any maximum of the density on a bond between two like atoms of a non-metal or metalloid to those atoms.", "Electrons between the atoms, as in an electride, count as an atom's unless the density has a maximum there.", "The values leave out spin–orbit coupling."], "structure": {"cell": {"a": 4.29, "b": 24.54, "c": 4.739}, "sites": [["La", "4c", 0, 0.059, 0.25], ["La", "4c", 0, 0.3187, 0.25], ["Au", "4c", 0, 0.4594, 0.25], ["Sb", "4c", 0, 0.1871, 0.25]], "relaxed_in": "r²SCAN+rVV10", "starting_structure": "a calculated one from the Alexandria database"}, "values": {"mean_charges_e": {"La": 1.52, "Au": -1.43, "Sb": -1.61}, "mean_basin_volumes_Å3": {"La": 24.3, "Au": 33.7, "Sb": 42.4}}, "ground_state": {"method": "r²SCAN+rVV10", "program": "our DFT code", "energy_above_hull_meV_per_atom": 97, "magnetic_order": "none"}, "run_times": {"this_property": ["Our DFT code, r²SCAN+rVV10 single point with Bader charges (8 atoms, 432 k-points): 16 s on 16 vCPUs (AMD EPYC)."]}}